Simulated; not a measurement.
{"material": "amorphous SiO₂/largely crystalline HfO₂ with an oxide layer of 75% Ge and 25% Pa", "family": "dipole layers between amorphous silica and largely crystalline hafnia", "design": {"dopant": "Pa", "codopant": "Ge", "share": 75}, "added_cations_1e14_per_cm2": {"Ge": 5.44, "Pa": 1.81}, "method": "Learned potentials made this structure. NEP89 quenched the two films, and PET-MAD relaxed them, and then, with every mass set to 25 u, melted the middle of the stack at 5000 K, held it at 3200 K for 4.5 ps, cooled it to 1400 K in 9 ps and then to 100 K, and relaxed it. r²SCAN at 500 eV (PAW, Γ point, dipole correction) then relaxed it for up to 12 steps, towards 0.12 eV/Å. Atoms tagged 0 stayed where the potentials put them, and those tagged 2 moved as one body. The undoped stacks' and crystalline oxides' values were calculated beforehand in the DFT code, with the same PAW files. A threshold shift is the vacuum step of a blank, which is the same stack with a layer of HfO₂, less this stack's.", "check_against_measurements": "This method missed its check: for six elements, differences between mean shifts were 0.32 V off, where 0.25 was allowed and predicting no change gives 0.44. That supports a large change's direction, and not its size. The other quantities are unchecked. No measured shift was compared for Ge. No measured shift was compared for Pa.", "limits": "There is no silicon channel, gate metal or fixed charge, and the layer was put at the interface by hand. The potentials have no explicit long-range electrostatics. PET-MAD's energies favour large dipoles more than r²SCAN's do, so it probably exaggerates differences between layers. The slab's free faces can set its gap. The melt's height is fixed by an assumed volume for each oxide, which the added thickness mostly repeats.", "note": "This is one small glass. Its step scatters from glass to glass by 0.6 to 1.2 V, depending on the layer, so only the mean of many is a prediction. A state's shares are as the DFT code divides it among the atoms, and another division would give other shares.", "zero_of_the_shifts": "The blank only adds HfO₂ to HfO₂, which should shift nothing, yet its vacuum step lies 0.26 ± 0.05 V from that of the stack with no layer, for an unknown cause. So the zero of these shifts is unsure by about that much, and those from the blank were mostly more negative than the measured ones. This layer's mean shift is negative from the blank and positive from the stack with no layer, so the calculation doesn't show which way it moves a threshold.", "threshold_shift_of_all_cells_V": {"mean": -0.126, "standard_error": 0.066, "cells": 125, "mean_from_the_stack_with_no_layer": 0.135}, "left_out_of_the_mean_because": "the gap was under 0.2 eV", "r2SCAN": {"vacuum_step_hafnia_less_silica_eV": -2.593, "slab_gap_eV": 0.053, "highest_filled_state_shares": {"O": 0.94, "Si": 0.06, "Hf": 0.0, "Pa": 0.0, "Ge": 0.0}, "lowest_empty_state_shares": {"O": 0.1, "Si": 0.0, "Hf": 0.01, "Pa": 0.9, "Ge": 0.0}, "threshold_shift_V": 1.643, "largest_force_left_eV_per_angstrom": 0.056, "dopants": {"Ge": {"effective_coordination_number": 4.08, "oxygen_bond_angstrom": 1.764, "share_of_its_oxygens_on_Si": 0.35, "share_of_its_oxygens_on_Hf": 0.52}, "Pa": {"effective_coordination_number": 4.38, "oxygen_bond_angstrom": 2.115, "share_of_its_oxygens_on_Si": 0.1, "share_of_its_oxygens_on_Hf": 0.7}}, "Si_O_Si_bridges": 43, "oxygens_on_one_Si": 10, "O_O_bonds": 0}, "structure_from_the_learned_potentials": {"cell_angstrom": [10.5, 10.5, 29.0], "elements": "O O O O Si O O Si O O O Si O O Si O O Si O O O O O O O O O O Si O Si O Si O O Si O Si O O O O Si O Si O O Si O O Si Si Si O O Si O O O O O Si Si O Si Si O Si Si Si O O O O O O O O O O Hf Hf Hf Hf Hf O Hf O O Hf Hf O O O O O O O O Hf O O O Hf Hf O Hf O O Hf Hf O Hf O O Hf O O O O O O Hf O O Hf Hf Hf O O Hf Hf Hf O Hf O O O O O O O O O Pa O Ge O Ge O O Ge O Ge O Pa O O O O O O Ge O O O O Ge O", "tags": "0100001010110000100011001011011001110111011010101010100011111110001101102121212122212111221212222211221212211112222121111221121121112222111112211111111111111111111111111", "positions_angstrom": [[1.927, 1.31, 7.523], [9.656, 9.947, 13.918], [3.949, 4.829, 5.752], [0.362, 1.265, 5.402], [1.901, 1.433, 5.89], [4.692, 8.739, 5.268], [6.568, 6.068, 11.769], [2.369, 4.428, 5.882], [10.344, 1.225, 11.976], [0.579, 6.617, 7.326], [4.034, 6.59, 11.271], [5.048, 5.883, 12.256], [9.398, 4.539, 7.103], [5.057, 4.369, 7.952], [8.849, 8.543, 5.947], [2.846, 0.21, 5.376], [8.383, 9.918, 9.544], [0.757, 1.27, 8.639], [10.086, 7.746, 5.226], [2.122, 8.178, 5.747], [8.549, 2.596, 10.67], [9.524, 9.271, 17.713], [7.41, 8.107, 5.315], [7.438, 3.297, 8.328], [5.147, 2.057, 9.0], [5.612, 6.641, 6.561], [4.858, 7.756, 9.132], [2.609, 8.567, 10.291], [5.364, 5.053, 6.522], [10.399, 3.82, 11.947], [3.367, 3.305, 11.884], [6.166, 9.104, 7.386], [8.04, 3.655, 6.851], [2.599, 4.023, 10.646], [0.315, 5.063, 9.447], [8.943, 8.503, 9.16], [9.86, 1.13, 7.835], [0.306, 0.012, 12.931], [3.858, 1.858, 11.303], [0.507, 2.469, 9.704], [2.357, 2.89, 5.328], [8.168, 7.349, 10.125], [7.851, 7.041, 11.669], [6.804, 4.389, 6.04], [10.095, 2.507, 11.038], [1.598, 4.3, 7.337], [7.448, 3.287, 12.957], [5.981, 8.136, 6.078], [6.342, 1.374, 11.356], [1.528, 5.65, 5.127], [5.051, 1.2, 10.375], [9.491, 1.085, 6.248], [5.957, 3.445, 8.927], [8.904, 10.156, 5.796], [3.611, 9.394, 7.574], [0.962, 7.053, 5.808], [4.526, 4.337, 12.455], [7.673, 8.329, 12.666], [0.013, 8.226, 9.646], [1.164, 0.056, 9.599], [6.256, 3.82, 10.488], [7.148, 2.784, 11.419], [3.556, 7.328, 9.948], [8.875, 8.168, 7.522], [4.966, 9.235, 8.465], [0.256, 5.11, 7.841], [2.662, 6.209, 9.188], [1.76, 5.308, 10.17], [3.306, 9.262, 5.974], [1.112, 9.153, 10.361], [4.953, 10.212, 9.766], [8.444, 2.309, 6.028], [2.497, 6.523, 23.811], [0.363, 1.403, 18.283], [2.492, 1.274, 23.814], [0.772, 7.335, 16.166], [5.994, 8.963, 23.87], [9.476, 5.403, 20.317], [4.242, 1.313, 21.86], [2.967, 2.701, 19.642], [9.495, 5.152, 22.339], [4.245, 2.566, 23.444], [0.746, 7.815, 23.441], [9.448, 2.987, 17.811], [7.743, 7.816, 23.441], [9.425, 6.648, 18.192], [7.922, 9.693, 19.127], [7.9, 2.826, 16.171], [7.744, 1.316, 21.859], [0.745, 2.565, 23.442], [0.739, 6.003, 19.474], [2.495, 8.964, 23.873], [4.692, 7.591, 16.316], [0.746, 4.037, 22.053], [0.741, 1.314, 21.858], [2.495, 3.715, 23.871], [9.493, 6.52, 23.812], [7.742, 6.565, 21.857], [1.738, 3.147, 15.801], [0.958, 2.357, 19.939], [5.993, 6.522, 23.811], [9.495, 3.711, 23.865], [7.805, 1.176, 18.272], [2.497, 10.402, 22.344], [2.672, 7.753, 17.46], [5.994, 1.273, 23.814], [5.994, 5.152, 22.34], [9.791, 4.476, 16.386], [7.043, 7.949, 19.499], [7.735, 6.044, 19.547], [4.219, 1.044, 19.632], [7.744, 9.289, 22.054], [5.995, 10.402, 22.344], [9.495, 8.96, 23.865], [5.995, 3.714, 23.868], [7.406, 2.209, 20.003], [4.242, 6.563, 21.854], [4.254, 7.886, 18.751], [4.62, 0.497, 17.799], [2.043, 9.594, 17.303], [3.117, 5.702, 15.303], [4.244, 4.036, 22.054], [4.244, 7.814, 23.441], [5.476, 2.712, 19.584], [1.463, 0.607, 13.95], [7.745, 2.566, 23.442], [1.357, 5.123, 15.972], [4.184, 4.406, 19.642], [4.245, 9.287, 22.055], [1.941, 5.843, 17.778], [6.23, 4.16, 17.059], [0.807, 9.889, 18.781], [9.496, 10.402, 22.342], [0.748, 9.288, 22.055], [2.495, 5.151, 22.341], [7.744, 4.038, 22.052], [2.287, 0.247, 20.073], [5.991, 5.212, 20.249], [2.454, 5.237, 20.282], [9.548, 10.145, 20.178], [4.482, 4.663, 17.769], [9.495, 1.27, 23.814], [0.744, 6.563, 21.857], [0.5, 3.968, 18.742], [8.668, 4.019, 14.523], [6.679, 6.219, 17.719], [4.765, 6.222, 15.173], [1.338, 7.935, 19.142], [5.766, 7.739, 17.896], [6.677, 9.221, 17.397], [0.258, 5.298, 14.17], [0.108, 5.477, 12.444], [6.192, 5.142, 15.322], [1.368, 2.312, 14.329], [4.956, 6.811, 13.585], [6.21, 0.691, 16.447], [9.359, 2.565, 20.005], [10.079, 2.563, 14.34], [1.356, 6.184, 11.519], [6.239, 0.249, 20.16], [8.999, 6.127, 12.432], [8.548, 7.757, 15.419], [8.221, 9.01, 14.173], [7.736, 3.95, 18.573], [2.34, 3.105, 13.111], [7.047, 10.172, 14.798], [0.82, 9.336, 11.962], [9.689, 7.727, 16.79], [5.377, 2.494, 16.215]]}, "structure_after_r2SCAN": {"cell_angstrom": [10.5, 10.5, 29.0], "elements": "O O O O Si O O Si O O O Si O O Si O O Si O O O O O O O O O O Si O Si O Si O O Si O Si O O O O Si O Si O O Si O O Si Si Si O O Si O O O O O Si Si O Si Si O Si Si Si O O O O O O O O O O Hf Hf Hf Hf Hf O Hf O O Hf Hf O O O O O O O O Hf O O O Hf Hf O Hf O O Hf Hf O Hf O O Hf O O O O O O Hf O O Hf Hf Hf O O Hf Hf Hf O Hf O O O O O O O O O Pa O Ge O Ge O O Ge O Ge O Pa O O O O O O Ge O O O O Ge O", "tags": "0100001010110000100011001011011001110111011010101010100011111110001101102121212122212111221212222211221212211112222121111221121121112222111112211111111111111111111111111", "positions_angstrom": [[1.927, 1.31, 7.523], [9.696, 9.75, 13.949], [3.949, 4.829, 5.752], [0.362, 1.265, 5.402], [1.901, 1.433, 5.89], [4.692, 8.739, 5.268], [6.56, 5.979, 11.854], [2.369, 4.428, 5.882], [10.289, 1.11, 12.027], [0.579, 6.617, 7.326], [4.062, 6.463, 11.149], [5.004, 5.788, 12.214], [9.398, 4.539, 7.103], [5.057, 4.369, 7.952], [8.849, 8.543, 5.947], [2.846, 0.21, 5.376], [8.437, 9.877, 9.647], [0.757, 1.27, 8.639], [10.086, 7.746, 5.226], [2.122, 8.178, 5.747], [8.497, 2.412, 10.619], [9.354, 8.981, 17.726], [7.41, 8.107, 5.315], [7.438, 3.297, 8.328], [5.148, 2.033, 8.994], [5.612, 6.641, 6.561], [4.854, 7.742, 9.1], [2.597, 8.505, 10.287], [5.364, 5.053, 6.522], [10.167, 3.685, 12.025], [3.318, 3.234, 11.8], [6.166, 9.104, 7.386], [8.04, 3.655, 6.851], [2.629, 3.95, 10.524], [0.306, 5.016, 9.449], [8.924, 8.488, 9.171], [9.86, 1.13, 7.835], [0.295, -0.144, 12.914], [3.798, 1.777, 11.269], [0.504, 2.412, 9.774], [2.357, 2.89, 5.328], [8.143, 7.264, 10.1], [7.828, 6.972, 11.639], [6.804, 4.389, 6.04], [10.026, 2.36, 11.052], [1.598, 4.3, 7.337], [7.442, 3.167, 12.917], [5.981, 8.136, 6.078], [6.268, 1.314, 11.378], [1.528, 5.65, 5.127], [5.012, 1.16, 10.355], [9.491, 1.085, 6.248], [5.953, 3.425, 8.908], [8.904, 10.156, 5.796], [3.611, 9.394, 7.574], [0.962, 7.053, 5.808], [4.458, 4.248, 12.437], [7.621, 8.257, 12.644], [0.009, 8.131, 9.609], [1.155, 0.009, 9.563], [6.254, 3.768, 10.486], [7.118, 2.685, 11.374], [3.55, 7.289, 9.888], [8.875, 8.168, 7.522], [4.966, 9.235, 8.465], [0.256, 5.11, 7.841], [2.629, 6.186, 9.138], [1.775, 5.249, 10.121], [3.306, 9.262, 5.974], [1.089, 9.089, 10.299], [4.924, 10.176, 9.774], [8.444, 2.309, 6.028], [2.288, 6.243, 23.795], [0.144, 1.121, 18.232], [2.284, 0.994, 23.798], [0.574, 7.056, 16.176], [5.786, 8.683, 23.853], [9.272, 5.136, 20.302], [4.033, 1.033, 21.843], [2.746, 2.439, 19.611], [9.287, 4.872, 22.323], [4.036, 2.287, 23.427], [0.537, 7.535, 23.425], [9.272, 2.748, 17.795], [7.535, 7.536, 23.425], [9.205, 6.336, 18.148], [7.742, 9.435, 19.144], [7.806, 2.759, 16.084], [7.535, 1.036, 21.842], [0.536, 2.285, 23.426], [0.552, 5.723, 19.456], [2.287, 8.684, 23.857], [4.707, 7.604, 16.247], [0.538, 3.757, 22.037], [0.532, 1.035, 21.841], [2.287, 3.435, 23.855], [9.285, 6.24, 23.795], [7.533, 6.286, 21.84], [1.914, 3.019, 15.647], [0.742, 2.028, 19.914], [5.784, 6.242, 23.795], [9.286, 3.431, 23.848], [7.572, 0.912, 18.219], [2.289, 10.122, 22.328], [2.525, 7.414, 17.31], [5.786, 0.994, 23.798], [5.786, 4.872, 22.324], [9.82, 4.191, 16.371], [6.857, 7.67, 19.46], [7.538, 5.743, 19.514], [4.006, 0.804, 19.632], [7.536, 9.009, 22.037], [5.786, 10.122, 22.328], [9.287, 8.68, 23.848], [5.787, 3.434, 23.852], [7.195, 1.935, 19.967], [4.034, 6.284, 21.838], [4.067, 7.444, 18.676], [4.44, 0.234, 17.816], [1.912, 9.29, 17.242], [2.926, 5.999, 15.536], [4.036, 3.757, 22.038], [4.036, 7.534, 23.425], [5.258, 2.457, 19.675], [1.515, 0.44, 13.88], [7.537, 2.287, 23.426], [1.247, 4.885, 15.958], [3.982, 4.149, 19.597], [4.036, 9.007, 22.038], [1.766, 5.519, 17.792], [6.066, 3.958, 16.931], [0.672, 9.572, 18.695], [9.288, 10.122, 22.326], [0.54, 9.008, 22.039], [2.287, 4.872, 22.325], [7.536, 3.758, 22.036], [2.078, -0.022, 20.041], [5.785, 4.954, 20.227], [2.255, 4.965, 20.276], [9.365, 9.889, 20.176], [4.324, 4.309, 17.725], [9.286, 0.99, 23.798], [0.535, 6.283, 21.841], [0.303, 3.674, 18.763], [8.735, 3.778, 14.436], [6.501, 5.958, 17.663], [4.622, 6.234, 15.129], [1.135, 7.64, 19.071], [5.623, 7.497, 17.886], [6.534, 9.008, 17.424], [0.216, 5.085, 14.128], [0.062, 5.352, 12.394], [5.859, 4.984, 15.256], [1.41, 2.143, 14.238], [4.738, 6.741, 13.512], [6.006, 0.39, 16.433], [9.15, 2.282, 19.978], [10.125, 2.31, 14.41], [1.392, 6.0, 11.552], [6.047, -0.028, 20.15], [9.013, 6.111, 12.422], [8.413, 7.564, 15.378], [8.214, 8.864, 14.154], [7.524, 3.683, 18.544], [2.201, 3.02, 12.952], [7.068, 10.028, 14.827], [0.789, 9.221, 11.909], [9.494, 7.449, 16.786], [5.283, 2.21, 16.177]]}, "run_times": ["melt and quench of 2 cells with the learned potential PET-MAD, 64 runs (169 atoms): 3,075 to 6,263 s each on 4 vCPUs (AMD EPYC, Intel Xeon).", "r²SCAN relaxation, 128 runs (169 atoms): 196 to 2,552 s each on 16 vCPUs (AMD EPYC, Intel Xeon).", "HSE06 single point, 4 runs (169 atoms): 433 to 587 s each on 16 vCPUs (AMD EPYC)."]}